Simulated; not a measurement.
{"formula": "ThRh2Si2", "space_group": "I4/mmm", "property": "Bader charges", "method": {"name": "r²SCAN, with Bader's analysis of the density", "program": "our DFT code", "known_error": "In our tests on over 100 crystals, our DFT code's and VASP's mean charges of an element differed by 0.01 e in the median, and by about 0.3 e at most, in perchlorates, where our DFT code's match a calculation with all the electrons."}, "notes": ["A Bader charge is not an oxidation state: in a salt it's usually smaller, and in an alloy it also counts how the atoms share the space.", "Our own script averages the atoms' charges, and gives any maximum of the density on a bond between two like atoms of a non-metal or metalloid to those atoms.", "Electrons between the atoms, as in an electride, count as an atom's unless the density has a maximum there.", "The values leave out spin–orbit coupling."], "values": {"mean_charges_e": {"Th": 1.86, "Rh": -0.96, "Si": 0.03}, "mean_basin_volumes_Å3": {"Th": 20.6, "Rh": 18.1, "Si": 14.2}}, "structure": {"cell": {"a": 4.107, "c": 10.109}, "sites": [["Th", "2a", 0, 0, 0], ["Rh", "4d", 0, 0.5, 0.25], ["Si", "4e", 0, 0, 0.3779]], "relaxed_in": "r²SCAN", "starting_structure": "a calculated one from the Materials Project"}, "ground_state": {"method": "r²SCAN", "program": "our DFT code", "energy_above_hull_meV_per_atom": 0, "magnetic_order": "none"}, "run_times": {"this_property": ["Our DFT code, r²SCAN single point with Bader charges (5 atoms, 1,125 k-points): 13 s on 4 vCPUs (AMD EPYC)."]}}